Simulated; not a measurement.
{"formula": "C16H15CdClN2O2S", "space_group": "P-1", "property": "orbital make-up of the electronic states", "method": {"name": "r²SCAN+rVV10, with Löwdin's projections of the states", "program": "our DFT code", "known_error": "In our tests on 61 crystals, our DFT code and VASP agreed within 0.05 eV on a centre and 1 point on a share nine times in ten, but another choice of orbitals often changes a share by 10 to 60% of itself, and typically moves a centre by 0.1 eV, or by 0.3 for an early metal's d and 0.7 for a metal's p."}, "notes": ["Our DFT code projects the states on free atoms' orbitals, made orthogonal by Löwdin's method, and our own script averages over energy, so counts and shares are approximate.", "A shell's centre is the mean energy of the middle 80% of its filled states, over all its element's atoms, and its marks are the means around their 10% and 90% points. Its count includes its share of the bonds, so a formally empty shell has one too.", "What a shell has below the lowest energy that is counted, as in the 2s bands of N, O and F, is left out, so its count can be short.", "In our tests against measurement (in arXiv:1505.05245 and arXiv:2007.11150), r²SCAN put the d states of Zn and Cd 1.6 to 3.2 eV too high.", "Energies are from the valence-band top, and states are counted down to −12 eV, or −17 for Cd 4d. A shell may have gaps between its marks, so its centre is a mean and needn't be a level. Weight in a distant band can pull a mark far out, and the centre too.", "The shares of the highest filled and the lowest empty state are means over any states that are degenerate with them. Those within 0.3 eV can differ, since a flatter band nearby can outweigh that state.", "The rest of the states lies in shells that aren't named, such as most elements' outer s, or in no orbital, as between the atoms. Most metals' empty p shells aren't projected on, so their neighbours' counts and shares take in part of that weight.", "The remaining notes are on the crystal's structure and ground state.", "The gap in r²SCAN+rVV10 is typically 20 to 30% too narrow, by our tests."], "values": {"filled_shells": {"N 2p": {"electrons_per_atom": 3.5, "centre_eV": -5.12, "lower_mark_eV": -9.5, "upper_mark_eV": -1.2}, "H 1s": {"electrons_per_atom": 0.6, "centre_eV": -5.98, "lower_mark_eV": -9.8, "upper_mark_eV": -3.5}, "Cd 4d": {"electrons_per_atom": 10.0, "centre_eV": -7.56, "lower_mark_eV": -8.3, "upper_mark_eV": -5.9}, "C 2p": {"electrons_per_atom": 2.7, "centre_eV": -5.27, "lower_mark_eV": -9.4, "upper_mark_eV": -1.6}, "O 2p": {"electrons_per_atom": 4.5, "centre_eV": -4.71, "lower_mark_eV": -8.5, "upper_mark_eV": -1.1}, "S 3p": {"electrons_per_atom": 4.4, "centre_eV": -2.57, "lower_mark_eV": -6.5, "upper_mark_eV": -0.9}, "Cl 3p": {"electrons_per_atom": 5.7, "centre_eV": -2.49, "lower_mark_eV": -4.4, "upper_mark_eV": -1.7}}, "shares_within_0.3_eV_of_the_valence_band_top_percent": {"C 2p": 62, "O 2p": 29, "N 2p": 4, "H 1s": 1, "S 3p": 1, "the rest": 2}, "shares_within_0.3_eV_of_the_conduction_band_bottom_percent": {"C 2p": 78, "N 2p": 12, "O 2p": 7, "H 1s": 1, "the rest": 3}, "shares_of_the_highest_filled_state_percent": {"C 2p": 61, "O 2p": 34, "N 2p": 2, "H 1s": 1, "Cl 3p": 1, "the rest": 2}, "shares_of_the_lowest_empty_state_percent": {"C 2p": 78, "N 2p": 13, "O 2p": 6, "H 1s": 1, "the rest": 3}}, "structure": {"cell": {"a": 9.041, "b": 9.139, "c": 10.596, "alpha": 72.44, "beta": 78.63, "gamma": 83.79}, "sites": [["N", "2i", 0.143, 0.1251, 0.4588], ["N", "2i", 0.2141, 0.0309, 0.0307], ["H", "2i", 0.0141, 0.7173, 0.3321], ["H", "2i", 0.0375, 0.2197, 0.1371], ["H", "2i", 0.1351, 0.5784, -0.0282], ["H", "2i", 0.1786, 0.3979, 0.2128], ["H", "2i", 0.1634, 0.0827, 0.774], ["H", "2i", 0.1736, 0.4927, 0.3365], ["H", "2i", 0.2176, 0.0239, 0.1292], ["H", "2i", 0.3108, 0.5358, 0.188], ["H", "2i", 0.2666, 0.3158, 0.5892], ["H", "2i", 0.3154, 0.9308, 0.8824], ["H", "2i", 0.3795, 0.4787, 0.5145], ["H", "2i", 0.3177, 0.4581, 0.7321], ["H", "2i", 0.3297, 0.4591, 0.9625], ["H", "2i", 0.3964, 0.3284, 0.4361], ["H", "2i", 0.4999, 0.2725, 0.0953], ["Cd", "2i", 0.3243, 0.9387, 0.4573], ["C", "2i", -0.0018, 0.27, 0.7706], ["C", "2i", 0.027, 0.1921, 0.4416], ["C", "2i", 0.0269, 0.2343, 0.0336], ["C", "2i", 0.0714, 0.6524, 0.0284], ["C", "2i", 0.0871, 0.6312, 0.1615], ["C", "2i", 0.0983, 0.1563, 0.8306], ["C", "2i", 0.1138, 0.1395, 0.9627], ["C", "2i", 0.1929, 0.5079, 0.2285], ["C", "2i", 0.3097, 0.9323, 0.9852], ["C", "2i", 0.3761, 0.3551, 0.5315], ["C", "2i", 0.3965, 0.3784, 0.7872], ["C", "2i", 0.4014, 0.3777, 0.9194], ["C", "2i", 0.4064, 0.829, 0.0644], ["C", "2i", 0.4053, 0.8278, 0.2001], ["C", "2i", 0.4901, 0.2786, 0.7287], ["C", "2i", 0.4965, 0.2752, 0.993], ["O", "2i", 0.3142, 0.9189, 0.2552], ["O", "2i", 0.4949, 0.2731, 0.6006], ["S", "2i", 0.1311, 0.7088, 0.5833], ["Cl", "2i", 0.44, 0.8855, 0.6659]], "relaxed_in": "r²SCAN+rVV10", "starting_structure": "a measured one from the Crystallography Open Database"}, "ground_state": {"method": "r²SCAN+rVV10", "program": "our DFT code", "energy_above_hull_meV_per_atom": 221, "magnetic_order": "none"}, "notes_on_the_results": {"notes": ["The remaining notes are on the crystal's structure and ground state.", "Its volume ends 6% smaller and its cell's b ends 6% shorter than in the measured structure from which it began. The calculation leaves out thermal and zero-point expansion."]}, "run_times": {"this_property": ["Our DFT code, r²SCAN+rVV10 single point with density of states (76 atoms, 3×3×3 k-mesh, 294-point k-mesh for the density of states): 5.5 min on 16 vCPUs (AMD EPYC)."]}}